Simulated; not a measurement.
{"formula": "RbKThBr6", "space_group": "P-31c", "property": "electric field gradients and quadrupole couplings", "method": {"name": "r²SCAN+rVV10", "program": "dft", "known_error": "In our tests on 74 crystals, 83 quadrupole couplings of various elements lay typically 10% from the measured ones, and within 25% four times in five, though small ones can be far off."}, "notes": ["The gradients are for atoms at rest. Vzz is the tensor's principal value of largest size. A coupling is the size of eQVzz/h, for the isotope's tabulated quadrupole moment Q (Stone, IAEA, INDC(NDS)-0833, 2021).", "Spin–orbit coupling is left out, which can move the gradients at and beside Th. In our tests it moved some heavy elements' by next to nothing, and Bi's in Bi₂Se₃ by over half.", "We haven't compared a gradient at Th with measurement, so the known error doesn't cover it.", "The remaining notes are on the crystal's structure and ground state.", "The gap of a halide in r²SCAN+rVV10 is typically 25 to 35% too narrow, by our tests.", "With spin–orbit coupling a gap in r²SCAN+rVV10 is usually too narrow, so it needn't be nearer the real one than the gap without."], "structure": {"cell": {"a": 8.076, "c": 13.134}, "sites": [["Rb", "2b", 0, 0, 0], ["K", "2c", "1/3", "2/3", 0.25], ["Th", "2d", "2/3", "1/3", 0.25], ["Br", "12i", 0.0385, 0.384, 0.6261]], "relaxed_in": "r²SCAN+rVV10", "starting_structure": "a calculated one from the Alexandria database"}, "values": {"sites": {"Rb": {"Vzz_1e21_V_per_m2": 1.63, "asymmetry": 0.0, "isotope": "87Rb", "quadrupole_coupling_size_MHz": 5.25, "highest_NQR_line_MHz": 2.63}, "K": {"Vzz_1e21_V_per_m2": 0.62, "asymmetry": 0.0, "isotope": "39K", "quadrupole_coupling_size_MHz": 0.9, "highest_NQR_line_MHz": 0.45}, "Th": {"Vzz_1e21_V_per_m2": 2.14, "asymmetry": 0.0, "isotope": "229Th", "quadrupole_coupling_size_MHz": 161, "highest_NQR_line_MHz": 48.4}, "Br": {"Vzz_1e21_V_per_m2": 7.21, "asymmetry": 0.42, "Vzz_axis": "towards a neighbouring Th", "isotope": "79Br", "quadrupole_coupling_size_MHz": 53.8, "highest_NQR_line_MHz": 27.7}}}, "ground_state": {"method": "r²SCAN+rVV10", "program": "dft", "energy_above_hull_meV_per_atom": 46, "magnetic_order": "none"}, "notes_on_the_results": {"notes": ["By Löwdin's projections, Br's p orbital along the axis of Vzz holds 1.75 electrons, and the two across it 1.87 each on average. These counts move charge from anions to cations, so they compare only between sites with like neighbours, and to about 0.03 electron. In our tests an imbalance of under 0.2 electron followed the gradient poorly."]}, "run_times": {"this_property": ["r²SCAN+rVV10 single point with electric field gradients (18 atoms, 75 k-points): 12 s on 16 vCPUs (Intel Xeon).", "r²SCAN+rVV10 single point (18 atoms, 75 k-points): 31 s on 16 vCPUs (Intel Xeon).", "Together these used 11 vCPU-minutes."]}}